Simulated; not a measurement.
{"formula": "CaCo2Ga3", "space_group": "Cmcm", "property": "Bader charges", "method": {"name": "r²SCAN, with Bader's analysis of the density", "program": "our DFT code", "known_error": "In our tests on over 100 crystals, our DFT code's and VASP's mean charges of an element differed by 0.01 e in the median, and by about 0.3 e at most, in perchlorates, where our DFT code's match a calculation with all the electrons."}, "notes": ["Sites are numbered by element in the order of the structure's list, and are given only where an element's atoms differ by 0.05 e or more.", "A Bader charge is not an oxidation state: in a salt it's usually smaller, and in an alloy it also counts how the atoms share the space.", "Our own script averages the atoms' charges, and gives any maximum of the density on a bond between two like atoms of a non-metal or metalloid to those atoms.", "Electrons between the atoms, as in an electride, count as an atom's unless the density has a maximum there.", "The remaining notes are on the crystal's structure and ground state.", "r²SCAN puts the magnetic metals Cr, Fe and Co too low in energy beside many of their compounds, so one that has been made can seem unstable, most of all where that element is among its competing phases.", "r²SCAN can give a metal moments that are too large, or that the real one lacks, and can choose the wrong order."], "values": {"mean_charges_e": {"Ca": 1.37, "Co": -0.35, "Ga": -0.23}, "charges_of_unlike_sites_e": {"Ga1": -0.12, "Ga2": -0.28}, "mean_basin_volumes_Å3": {"Ca": 14.5, "Co": 14.9, "Ga": 18.0}}, "structure": {"cell": {"a": 9.813, "b": 8.093, "c": 4.949}, "sites": [["Ca", "4c", 0, 0.1635, 0.25], ["Co", "8e", 0.2862, 0, 0], ["Ga", "4c", 0, 0.5574, 0.25], ["Ga", "8g", 0.1922, 0.7724, 0.25]], "relaxed_in": "r²SCAN", "starting_structure": "a calculated one from the Materials Project"}, "ground_state": {"method": "r²SCAN", "program": "our DFT code", "energy_above_hull_meV_per_atom": 25, "magnetic_order": "antiferromagnetic"}, "run_times": {"this_property": ["Our DFT code, r²SCAN single point with Bader charges (24 atoms, 216 k-points, spin-polarised): 42 s on 16 vCPUs (AMD EPYC)."]}}